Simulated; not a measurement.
{"formula": "BaScGa2", "space_group": "P4/mmm", "property": "relaxed structure and formation energy", "method": {"name": "r²SCAN", "program": "dft", "known_error": "On alloys and other crystals with few anions or none in our tests, it missed measured formation enthalpies by 0.05 eV per atom and volumes by 1.5% on average. Its competing phases and elements may have used any of our builds. Put on one zero, their energies agreed within 0.13 meV per atom in nine of ten, but about one magnetic run in fifty ended in another state."}, "notes": ["A learned potential took the relaxation's first steps, and DFT finished it. No distortion of lower symmetry was looked for, except any that an order of spins or orbitals brings, so the crystal may be unstable against one.", "The hull is built from a list of measured and predicted phases of these elements, in the same method. Most of those were relaxed by a learned potential and then loosely by DFT, which in a few left the potential's cell as it was.", "In our tests the cohesive energies of 22 transition metals missed by 0.4 eV per atom on average, and a compound carries its elements' errors in proportion.", "The states at the Fermi level are averaged over about 0.1 eV.", "Our list of phases has no other structure of this formula, so none was compared."], "structure": {"cell": {"a": 3.651, "c": 7.519}, "sites": [["Ba", "1a", 0, 0, 0], ["Sc", "1b", 0, 0, 0.5], ["Ga", "2h", 0.5, 0.5, 0.3179]], "relaxed_in": "r²SCAN", "before_relaxation": {"source": "a calculated one from the Alexandria database", "space_group": "P4/mmm", "cell": {"a": 3.651, "c": 7.628}, "sites": [["Ba", "1a", 0, 0, 0], ["Sc", "1b", 0, 0, 0.5], ["Ga", "2h", 0.5, 0.5, 0.3136]]}}, "values": {"formation_energy_eV_per_atom": -0.499, "energy_above_hull_meV_per_atom": 87, "cohesive_energy_eV_per_atom": 3.43, "band_gap_eV": 0.0, "states_at_fermi_level_per_eV_per_atom": 0.69, "unenhanced_sommerfeld_coefficient_mJ_per_K2_per_mol_of_atoms": 1.62, "density_g_per_cm3": 5.33, "volume_Å3_per_atom": 25.06, "magnetic_order": "none", "dimensions_of_bonding": 3, "is_polar": false, "nearest_neighbours_Å": {"Ga–Ga": 2.74, "Sc–Ga": 2.92, "Ba–Ga": 3.52}, "neighbours": {"Ba": "8 Ga at 3.52 Å, 4 Ba at 3.65 Å and 2 Sc at 3.76 Å", "Sc": "8 Ga at 2.92 Å, 4 Sc at 3.65 Å and 2 Ba at 3.76 Å", "Ga": "1 Ga at 2.74 Å, 4 Sc at 2.92 Å and 4 Ba at 3.52 Å"}, "lowest_mixture_of_other_formulas": [{"formula": "ScGa", "space_group": "Cmcm", "share_of_atoms": 0.5, "formation_energy_eV_per_atom": -0.683, "structure_is_from": "the Materials Project"}, {"formula": "Ba8Ga7", "space_group": "P2_13", "share_of_atoms": 0.288, "formation_energy_eV_per_atom": -0.468, "structure_is_from": "the Materials Project"}, {"formula": "Ba5Ga6", "space_group": "P6_3/mcm", "share_of_atoms": 0.211, "formation_energy_eV_per_atom": -0.515, "structure_is_from": "the Materials Project"}], "energy_above_that_mixture_meV_per_atom": 87}, "notes_on_the_results": {"notes": ["The formation energy is relative to bcc Ba, hcp Sc (ferromagnetic in r²SCAN, unlike the real metal; the moments lower that metal by about 40 meV per Sc atom) and α-Ga.", "No lower state came from starting with parallel or opposed spins."]}, "run_times": {"relaxation_and_ground_state": ["The learned potential PET-MAD, first guess at the structure, which DFT may not use (4 atoms): 15 s on 4 vCPUs (AMD EPYC).", "r²SCAN single point, 11 runs: from 7 s (4 atoms, 392 k-points, light settings) to 19 s (8 atoms, 150 k-points, spin-polarised, light settings) on 4 vCPUs (Intel Xeon), summing to 2.1 min.", "r²SCAN relaxation (4 atoms, 384 k-points, 4 steps): 15 s on 4 vCPUs (Intel Xeon).", "r²SCAN relaxation (4 atoms, 1,944 k-points, 5 steps): 11 s on 16 vCPUs (AMD EPYC).", "r²SCAN single point with band energies (4 atoms, 432 k-points, bands at 205 k-points): 10 s on 4 vCPUs (Intel Xeon).", "Together these used 14 vCPU-minutes."]}}